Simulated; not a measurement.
{"formula": "Sr4CuFe3O12", "space_group": "Im-3m", "property": "optical response and colour of a metal", "method": {"name": "r²SCAN+U (U = 3 eV on Cu and 2.5 eV on Fe)", "program": "dft", "known_error": "In our tests on 21 metals, its reflectance near 633 nm missed the measured one by 4 percentage points in the median, but by 19 to 28 in copper, TiN and AuAl₂, and in an earlier test by 38 in VN."}, "notes": ["The spectrum is that of independent particles, without local fields or spin–orbit coupling. The free electrons' damping isn't calculated, but taken as 0.1 eV. The transitions between bands are smeared by 0.1 eV, and their lifetimes, which would smooth peaks and dips, are left out.", "A reflectance is a flat surface's at normal incidence, and the colour is that of its mirror reflection in daylight. They and ε are means over polarisations. The film is free-standing and has that mean ε, and the sunlight is AM1.5G. The sphere is far smaller than the wavelength, and a value for a range is a mean over photon energy. The dip is the lowest clear local minimum from 390 to 750 nm, and its place is only rough.", "These are the figures of the magnetic order that is given, and can change much with that order. The plasma energy and colour can be far off if the moments are false.", "The lowest plasmon is taken as the first energy at which ε₁ rises through zero with an ε₂ under 2, or under 5 if that zero is sharp.", "The remaining notes are on the crystal's structure and ground state.", "r²SCAN+U can choose the wrong magnetic order, or give one to a crystal that really has none."], "caution": "The crystal's structure or ground state is in some doubt; see the notes after the results.", "structure": {"cell": {"a": 7.696}, "sites": [["Sr", "8c", 0.25, 0.25, 0.25], ["Cu", "2a", 0, 0, 0], ["Fe", "6b", 0, 0.5, 0.5], ["O", "12d", 0.25, 0, 0.5], ["O", "12e", 0.2587, 0, 0]], "relaxed_in": "r²SCAN+U (U = 3 eV on Cu and 2.5 eV on Fe)", "starting_structure": "a calculated one from the Alexandria database"}, "values": {"unscreened_plasma_energy_of_free_electrons_eV": 3.16, "lowest_plasmon_eV": null, "interband_onset_eV": null, "reflectance_percent": {"450 nm": 35, "550 nm": 23, "633 nm": 18, "650 nm": 20}, "permittivity_at_633_nm": {"ε1": 1.9, "ε2": 3.4}, "dip_in_reflectance": {"wavelength_nm": 610, "reflectance_percent": 17}, "interband_ε2": {"0.5 eV": 22, "0.75 eV": 7.8, "1 eV": 5.7, "1.25 eV": 5.9, "1.5 eV": 6.5, "2 eV": 3.3, "3 eV": 8.8, "5 eV": 1.7}, "colour_CIELAB": {"L*": 54, "a*": 3, "b*": -18, "C*": 18}, "sunlight_absorbed_by_an_opaque_piece_percent": 60, "daylight_through_a_10_nm_film_percent": 63, "absorption_of_a_small_sphere_in_water_um2_per_um3": {"400 to 700 nm": 19, "700 to 1350 nm": 20}, "mean_interband_ε2_from_800_to_2500_nm": 7.7}, "ground_state": {"method": "r²SCAN+U", "program": "dft", "energy_above_hull_meV_per_atom": 41, "magnetic_order": "ferrimagnetic"}, "notes_on_the_results": {"notes": ["The mean ε₁ first rises through zero at 1.76 eV, but with an ε₂ of 4.2 that is too damped to count as a plasmon. With such a loss a zero counts only if its width is under a fifth of its energy, and this one's width is 0.86 eV. The mean ε has no plasmon up to 24 eV.", "Up to 8 eV, the mean ε₂ of the transitions between bands has local peaks of 10 at 2.9 eV and 2.1 at 6.3 eV. It is already over 1 at 0.3 eV, the lowest energy that is looked at, so no onset is given.", "Between 0.5 and 5 eV, a small sphere of it in water absorbs with its most prominent peak at 4.08 eV, where its cross-section for each volume is 71 μm² per μm³ and ε is −0.47 + 3.2i. The sphere's plasmon needs ε₁ near −3.5 and a small ε₂.", "The remaining notes are on the crystal's structure and ground state.", "The crystal comes out as a metal with its U, which suits insulators: a U favours moments, and an order of charges or orbitals that would open a gap can be missed."]}, "run_times": {"this_property": ["r²SCAN+U single point with independent-particle optics (20 atoms, 8×8×8 k-mesh, 207 bands, k·p interpolation between the k-points, spin-polarised): 82 s on 16 vCPUs (AMD EPYC)."]}}